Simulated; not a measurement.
{"formula": "Cs2TlCu2Cl6", "space_group": "C2/m", "property": "plasma frequency and Fermi velocity", "method": {"name": "r²SCAN+U+rVV10 (U = 3 eV on Cu)", "program": "The DFT code and BoltzTraP2 26.3.1", "known_error": "In our tests on 28 metals, its plasma frequencies missed the measured ones by 13% in the median and were mostly too high, most of all in the magnets Fe and FeSn, at 1.7 and 2.6 times the measured."}, "notes": ["BoltzTraP2 interpolated the bands from 506 irreducible k-points. The sums over the Fermi surface are at 300 K, without spin–orbit coupling. The plasma frequency is Drude's, unscreened. All electrons are taken to have one mean free path λ, which isn't calculated. Correlations that make electrons heavier are left out."], "caution": "The crystal's structure or ground state is in some doubt; see the notes after the results.", "values": {"plasma_frequency_eV": 1.49, "rms_fermi_velocity_1e5_m_per_s": 3.11, "resistivity_times_mean_free_path_1e-16_ohm_m2": 71.1, "lowest_plasma_frequency_eV": 0.67, "highest_plasma_frequency_eV": 2.03, "resistivity_times_mean_free_path_along_best_axis_1e-16_ohm_m2": 37.9, "resistivity_times_mean_free_path_along_worst_axis_1e-16_ohm_m2": 304}, "structure": {"cell": {"a": 13.27, "b": 7.464, "c": 7.497, "beta": 119.18}, "sites": [["Cs", "4i", 0.2319, 0, 0.7116], ["Tl", "2a", 0, 0, 0], ["Cu", "4i", 0.4359, 0, 0.3066], ["Cl", "4i", 0.2496, 0, 0.2093], ["Cl", "8j", 0.0314, 0.2596, 0.2929]], "relaxed_in": "r²SCAN+U+rVV10 (U = 3 eV on Cu)", "starting_structure": "a calculated one from the Alexandria database"}, "ground_state": {"method": "r²SCAN+U+rVV10", "program": "dft", "energy_above_hull_meV_per_atom": 57, "magnetic_order": "none"}, "notes_on_the_results": {"notes": ["The plasma frequency is 2.03 eV along b, 1.43 at 13° from the normal to the ab plane and 0.67 at 13° from a, with a root mean square of 1.49. On their own k-mesh, these sums have 0.26 states per eV and atom at the Fermi level.", "The resistivity times λ is 37.9 × 10⁻¹⁶ Ω m² along b, 79.9 at 14° from the normal to the ab plane and 304 at 14° from a, with a harmonic mean of 71.1.", "The remaining notes are on the crystal's structure and ground state.", "The crystal's relaxation moved far from the starting structure.", "The ground state's Fermi level lies about 0.4 eV below a gap of about 2.6 eV, with 1 hole between them for every 11 atoms.", "The crystal comes out as a metal with its U, which suits insulators: a U favours moments, and an order of charges or orbitals that would open a gap can be missed."]}, "run_times": {"this_property": ["r²SCAN+U+rVV10 single point with band energies, 5 runs (11 atoms, 294 k-points): from 16 s (bands at 184 k-points) to 45 s (bands at 506 k-points) on 16 vCPUs (Intel Xeon), summing to 2.2 min.", "BoltzTraP2, band interpolation and Boltzmann transport, 3 runs (11 atoms, 1 band): from 2 s (506 irreducible k-points) to 3 s (184 irreducible k-points) on 4 vCPUs (Intel Xeon), summing to 8 s.", "Together these used 36 vCPU-minutes."]}}